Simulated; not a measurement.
{"formula": "Mg2Cu", "space_group": "Fddd", "property": "Seebeck coefficient against doping and temperature", "of": {"carriers": "electrons"}, "method": {"name": "Boltzmann equation at a constant relaxation time, on HSE06's bands with spin–orbit coupling, as our own script fitted them to its levels and r²SCAN's", "program": "The DFT code and BoltzTraP2 26.3.1", "known_error": "In our tests on five undoped semimetals at 300 K, it had the wrong sign in two, and missed the measured coefficients by 8 to 79 μV/K, while it gave another, Fe₂VAl, a false gap of about 1 eV. In later tests with the DFT code on ScAs and WSi₂, whose bands overlap by over 1 eV, it had the right signs, and missed their small coefficients by up to 7 μV/K. Our only test on a doped crystal whose bands overlap by over 0.1 eV in r²SCAN was Cu₃SbSe₄, which is really a semiconductor, and there it missed measured coefficients by up to 370 μV/K."}, "notes": ["Each mass is that of one parabolic band with as many electrons and the same conductivity or Seebeck coefficient. Those are of the electrons alone, and count the undoped crystal's own among them.", "The values without an axis are for grains of all orientations side by side.", "While one sign of carrier conducts, the coefficient depends on how the relaxation time changes with energy, and not on its length. The second set of values has scattering in proportion to the density of states, which in doped crystals missed measurements by more, nearly always falling short, and sometimes had the wrong sign. Among undoped semimetals it had the measured sign in CoSi, NbP, NbAs, TaAs and ScAs, but on r²SCAN's bands not in Fe₂VAl.", "Doping only moves the Fermi level in the static crystal's bands, which is crude at 10²¹ per cm³. Phonon drag and polarons are left out, and whether the crystal can be so doped or so heated isn't calculated."], "caution": "Some of these results are doubtful; see the notes after them.", "structure": {"origin_choice": 2, "cell": {"a": 5.221, "b": 8.96, "c": 18.2}, "sites": [["Mg", "16f", 0.125, 0.2909, 0.125], ["Mg", "16g", 0.125, 0.125, 0.5413], ["Cu", "16g", 0.125, 0.125, 0.2515]], "relaxed_in": "r²SCAN", "starting_structure": "a measured one from the Crystallography Open Database"}, "values": {"seebeck_coefficient_microvolt_per_K": null}, "ground_state": {"method": "r²SCAN", "program": "dft", "energy_above_hull_meV_per_atom": 0, "magnetic_order": "none"}, "notes_on_the_results": {"notes": ["The interpolation misses further points by about 42 meV and puts a band edge 93 meV beyond every calculated level, which is more than our check allows. So the figures are only a guide, and aren't counted as this crystal's values.", "The bands are r²SCAN's, corrected by a fit to HSE06's own levels at 50 k-points. Near the edges the fit misses a point that is left out of it by about 15 meV, on average.", "The bands have an overlap of 1.93 eV, against an overlap of 1.53 eV in r²SCAN with spin–orbit coupling. A narrow gap or an overlap can change much with the method, and these results with it. HSE06 was made self-consistent on a thin k-mesh, which can widen a narrow gap by about 0.05 eV.", "Within 0.3 eV of their bottom, the conduction bands have minima at a point near k = (0.17, 1, 1) (2 valleys). Here k is in the reciprocal axes of the conventional cell. Near the valence band's top the fit misses one of HSE06's own levels by 27 meV. Valleys with a barrier of under 15 meV between them count as one.", "BoltzTraP2 interpolated the bands from 768 k-points that symmetry leaves distinct, and misses further points in and around the overlap by about 42 meV.", "If the real crystal has a gap, even HSE06 may leave it too narrow or closed, since the structure was relaxed without one, which can move the bonds that set it.", "The undoped crystal's own electrons and holes change the coefficient by 10 μV/K or more up to 10²¹ per cm³ at 300 K, up to 10²¹ at 600 K and up to 10²¹ at 900 K, and the second set's often at heavier doping and lower temperature too. Those values, of which some even have their sign reversed, hang on the overlap, and on giving electrons and holes the same relaxation time.", "The undoped values hang on the overlap, and the coefficient above all on the assumption that electrons and holes have the same relaxation time. At 900 K the two sets disagree even in its sign, so the bands alone don't settle it.", "The highest power factor is sought among the dopings of 10¹⁷ to 10²¹ per cm³ that give the coefficient the carriers' own sign, and leave the Fermi level within 0.5 eV of the overlap. At 300, 600 and 900 K it is still rising at one of those limits. At 300, 600 and 900 K its coefficient is under 100 μV/K in size, so the carriers' own conduction of heat would leave a poor thermoelectric."]}, "run_times": {"this_property": ["r²SCAN+SOC single point with band energies, 13 runs (12 atoms, 256 k-points): from 20 s (bands at 8 k-points) to 54 s (bands at 79 k-points) on 16 vCPUs (AMD EPYC), summing to 8.2 min.", "Gaussian-process model of a hybrid's correction to the bands, 4 runs: 1 to 2 s each on 4 vCPUs (AMD EPYC), summing to 7 s.", "HSE06+SOC single point with band energies, 4 runs (12 atoms, 21 k-points, light settings): from 6.4 min (bands at 9 k-points) to 8.8 min (bands at 12 k-points) on 16 vCPUs (AMD EPYC), summing to 30 min.", "BoltzTraP2, band interpolation and Boltzmann transport (12 atoms, 13 bands, 768 irreducible k-points): 25 s on 4 vCPUs (AMD EPYC).", "BoltzTraP2, band interpolation and search for valleys (12 atoms, 13 bands, 768 irreducible k-points): 22 s on 4 vCPUs (AMD EPYC).", "Together these used 10 vCPU-hours."]}}